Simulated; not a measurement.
{"formula": "C7H8BrNO2", "space_group": "P2_1/c", "property": "electric field gradients and quadrupole couplings", "method": {"name": "r²SCAN+rVV10", "program": "dft", "known_error": "In our tests on 74 crystals, 83 quadrupole couplings of various elements lay typically 10% from the measured ones, and within 25% four times in five, though small ones can be far off."}, "notes": ["The gradients are for atoms at rest. Vzz is the tensor's principal value of largest size. A coupling is the size of eQVzz/h, for the isotope's tabulated quadrupole moment Q (Stone, IAEA, INDC(NDS)-0833, 2021). A site's number counts its element's sites in the structure's order.", "Our tests had no ²H, and no ¹⁴N in a molecule. Where water or a CH₃, NH₃ or NH₄ group turns, a measured coupling is an average, and can be far smaller.", "The remaining notes are on the crystal's structure and ground state.", "In a crystal of molecules, the gap in r²SCAN+rVV10 was typically 35 to 45% narrower than by G₀W₀ in our tests."], "caution": "Some of these results are doubtful; see the notes after them.", "values": {"sites": {"C1": {"Vzz_1e21_V_per_m2": -3.39, "asymmetry": 0.21}, "C2": {"Vzz_1e21_V_per_m2": 2.05, "asymmetry": 0.7}, "C3": {"Vzz_1e21_V_per_m2": 3.41, "asymmetry": 0.1}, "C4": {"Vzz_1e21_V_per_m2": 3.71, "asymmetry": 0.81}, "C5": {"Vzz_1e21_V_per_m2": 2.88, "asymmetry": 0.22}, "C6": {"Vzz_1e21_V_per_m2": 2.67, "asymmetry": 0.22}, "C7": {"Vzz_1e21_V_per_m2": 3.48, "asymmetry": 0.1}, "H1": {"Vzz_1e21_V_per_m2": 2.82, "asymmetry": 0.08, "isotope": "2H", "quadrupole_coupling_size_MHz": 0.195, "highest_NQR_line_MHz": 0.15}, "H2": {"Vzz_1e21_V_per_m2": 2.35, "asymmetry": 0.07, "isotope": "2H", "quadrupole_coupling_size_MHz": 0.162, "highest_NQR_line_MHz": 0.125}, "H3": {"Vzz_1e21_V_per_m2": 2.48, "asymmetry": 0.07, "isotope": "2H", "quadrupole_coupling_size_MHz": 0.171, "highest_NQR_line_MHz": 0.132}, "H4": {"Vzz_1e21_V_per_m2": 2.76, "asymmetry": 0.04, "isotope": "2H", "quadrupole_coupling_size_MHz": 0.191, "highest_NQR_line_MHz": 0.145}, "H5": {"Vzz_1e21_V_per_m2": 2.71, "asymmetry": 0.07, "isotope": "2H", "quadrupole_coupling_size_MHz": 0.187, "highest_NQR_line_MHz": 0.144}, "H6": {"Vzz_1e21_V_per_m2": 2.8, "asymmetry": 0.07, "isotope": "2H", "quadrupole_coupling_size_MHz": 0.194, "highest_NQR_line_MHz": 0.149}, "H7": {"Vzz_1e21_V_per_m2": 2.79, "asymmetry": 0.13, "isotope": "2H", "quadrupole_coupling_size_MHz": 0.193, "highest_NQR_line_MHz": 0.151}, "H8": {"Vzz_1e21_V_per_m2": 2.81, "asymmetry": 0.05, "isotope": "2H", "quadrupole_coupling_size_MHz": 0.194, "highest_NQR_line_MHz": 0.148}, "O1": {"Vzz_1e21_V_per_m2": -14.1, "asymmetry": 0.32, "isotope": "17O", "quadrupole_coupling_size_MHz": 8.72, "highest_NQR_line_MHz": 2.56}, "O2": {"Vzz_1e21_V_per_m2": 12.9, "asymmetry": 0.27, "isotope": "17O", "quadrupole_coupling_size_MHz": 7.96, "highest_NQR_line_MHz": 2.35}, "N": {"Vzz_1e21_V_per_m2": 2.74, "asymmetry": 0.48, "isotope": "14N", "quadrupole_coupling_size_MHz": 1.35, "highest_NQR_line_MHz": 1.18}, "Br": {"Vzz_1e21_V_per_m2": -4.98, "asymmetry": 0.4, "Vzz_axis": "at 77° to the line to its nearest atom, an H", "isotope": "79Br", "quadrupole_coupling_size_MHz": 37.2, "highest_NQR_line_MHz": 19.1}}}, "structure": {"cell": {"a": 5.908, "b": 8.238, "c": 16.034, "beta": 97.31}, "sites": [["C", "4e", 0.0304, 0.112, 0.128], ["C", "4e", 0.0802, 0.7099, 0.0165], ["C", "4e", 0.126, 0.2051, 0.9961], ["C", "4e", 0.14, 0.626, 0.0978], ["C", "4e", 0.172, 0.6996, 0.3819], ["C", "4e", 0.183, 0.1163, 0.069], ["C", "4e", 0.2265, 0.7095, 0.9547], ["H", "4e", 0.022, 0.0956, 0.8065], ["H", "4e", 0.037, 0.0639, 0.2555], ["H", "4e", 0.2486, 0.5297, 0.7105], ["H", "4e", 0.2393, 0.209, 0.9479], ["H", "4e", 0.2862, 0.6952, 0.334], ["H", "4e", 0.3415, 0.0486, 0.08], ["H", "4e", 0.3423, 0.0261, 0.6577], ["H", "4e", 0.3839, 0.6406, 0.9639], ["O", "4e", 0.0373, 0.6553, 0.1581], ["O", "4e", 0.309, 0.5217, 0.0999], ["N", "4e", 0.0785, 0.0075, 0.2011], ["Br", "4e", 0.4184, 0.1599, 0.7743]], "relaxed_in": "r²SCAN+rVV10", "starting_structure": "a measured one from the Crystallography Open Database"}, "ground_state": {"method": "r²SCAN+rVV10", "program": "dft", "energy_above_hull_meV_per_atom": 167, "magnetic_order": "none"}, "notes_on_the_results": {"notes": ["By Löwdin's projections, Br's p orbital along the axis of Vzz holds 1.94 electrons, and the two across it 1.87 each on average. These counts move charge from anions to cations, so they compare only between sites with like neighbours, and to about 0.03 electron. In our tests an imbalance of under 0.2 electron followed the gradient poorly.", "Where the asymmetry is near 1, Vzz's sign and axis say little.", "The remaining notes are on the crystal's structure and ground state.", "Its volume ends 5% smaller than in the measured structure from which it began. The calculation leaves out thermal and zero-point expansion."]}, "run_times": {"this_property": ["r²SCAN+rVV10 single point with electric field gradients (76 atoms, 60 k-points): 35 s on 16 vCPUs (Intel Xeon).", "r²SCAN+rVV10 single point (76 atoms, 60 k-points): 45 s on 16 vCPUs (Intel Xeon).", "Together these used 21 vCPU-minutes."]}}